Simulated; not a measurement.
{"formula": "Ti(PO4)F", "space_group": "C2/c", "property": "orbital make-up of the electronic states", "method": {"name": "r²SCAN, with Löwdin's projections of the states", "program": "our DFT code", "known_error": "In our tests on 61 crystals, our DFT code and VASP agreed within 0.05 eV on a centre and 1 point on a share nine times in ten, but another choice of orbitals often changes a share by 10 to 60% of itself, and typically moves a centre by 0.1 eV, or by 0.3 for an early metal's d and 0.7 for a metal's p."}, "notes": ["Our DFT code projects the states on free atoms' orbitals, made orthogonal by Löwdin's method, and our own script averages over energy, so counts and shares are approximate.", "A shell's centre is the mean energy of the middle 80% of its filled states, over all its element's atoms, and its marks are the means around their 10% and 90% points. Its count includes its share of the bonds, so a formally empty shell has one too.", "What a shell has below the lowest energy that is counted, as in the 2s bands of N, O and F, is left out, so its count can be short.", "Energies are from the valence-band top, and states are counted down to −12 eV. A shell may have gaps between its marks, so its centre is a mean and needn't be a level. Weight in a distant band can pull a mark far out, and the centre too.", "The shares of the highest filled and the lowest empty state are means over any states that are degenerate with them. Those within 0.3 eV can differ, since a flatter band nearby can outweigh that state.", "The rest of the states lies in shells that aren't named, such as most elements' outer s, or in no orbital, as between the atoms. Most metals' empty p shells aren't projected on, so their neighbours' counts and shares take in part of that weight.", "The remaining notes are on the crystal's structure and ground state.", "In a wide-gap oxide of Ti, V, Nb, Ta, Mo or W, the gap in r²SCAN is typically 0 to 15% below the measured edge of absorption, by our tests."], "values": {"filled_shells": {"Ti 3d": {"electrons_per_atom": 1.9, "centre_eV": -4.02, "lower_mark_eV": -6.7, "upper_mark_eV": -1.0}, "P 3p": {"electrons_per_atom": 1.0, "centre_eV": -5.03, "lower_mark_eV": -6.1, "upper_mark_eV": -2.2}, "O 2p": {"electrons_per_atom": 4.9, "centre_eV": -2.71, "lower_mark_eV": -6.2, "upper_mark_eV": -0.4}, "F 2p": {"electrons_per_atom": 5.5, "centre_eV": -4.14, "lower_mark_eV": -5.7, "upper_mark_eV": -2.3}}, "shares_within_0.3_eV_of_the_valence_band_top_percent": {"O 2p": 96, "Ti 3d": 2, "F 2p": 1, "the rest": 1}, "shares_within_0.3_eV_of_the_conduction_band_bottom_percent": {"Ti 3d": 83, "O 2p": 11, "F 2p": 2, "P 3p": 1, "the rest": 2}, "shares_of_the_highest_filled_state_percent": {"O 2p": 96, "Ti 3d": 1, "F 2p": 1, "the rest": 2}, "shares_of_the_lowest_empty_state_percent": {"Ti 3d": 87, "O 2p": 9, "P 3p": 3, "the rest": 2}}, "structure": {"cell": {"a": 7.334, "b": 7.123, "c": 7.317, "beta": 118.73}, "sites": [["Ti", "4c", 0.25, 0.25, 0], ["P", "4e", 0, 0.1286, 0.25], ["O", "8f", 0.1034, 0.2538, 0.1567], ["O", "8f", 0.1644, -0.0027, 0.9199], ["F", "4e", 0, 0.6685, 0.25]], "relaxed_in": "r²SCAN", "starting_structure": "a calculated one from the Materials Project"}, "ground_state": {"method": "r²SCAN", "program": "our DFT code", "energy_above_hull_meV_per_atom": 0, "magnetic_order": "none"}, "run_times": {"this_property": ["Our DFT code, r²SCAN single point with density of states (14 atoms, 144 k-points, 1,296-point k-mesh for the density of states): 21 s on 16 vCPUs (AMD EPYC)."]}}